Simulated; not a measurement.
{"reaction": "SiMe(NMe2)3 → SiMe(NMe2)2 + NMe2", "what": "Loss of NMe2 from tris(dimethylamino)(methyl)silane as a radical, in the gas", "ligands": {"Me": "methyl", "NMe2": "dimethylamido"}, "about": "Each species is calculated as one uncharged molecule in vacuum, in its lowest form found, whatever its form in a real solid, liquid or vapour. Molecules are chosen to fill series, and some have never been made.", "series": ["Loss of NMe2 from MMe(NMe2)3 as a radical, in the gas", "Loss of X from SiMeX3 as a radical, in the gas", "Loss of NMe2 from Si(NMe2)3Z as a radical, in the gas", "Loss of NMe2 from Si(NMe2)ₙMe₄₋ₙ as a radical, in the gas"], "method": {"program": "The DFT code, in Gaussian basis sets, with all electrons and scalar relativity (X2C).", "structures": "Shapes, conformers and spins were searched with the learned potential OrbMol-v2. The lowest few of each spin were then relaxed in PBE0-D3(BJ), which also gave the harmonic vibrations. That used x2c-TZVPPall on C and H, and the energies' basis on other atoms.", "energies": "Single points on those structures, each with a search for lower electronic states, in x2c-TZVPPall (quadruple zeta from K on) with added diffuse functions, and with no counterpoise correction. Open shells are unrestricted, and so is a singlet where that lowers it. Each species has the spin that is lowest in ωB97M-V, which is the main method. ωB97M(2) is a double hybrid.", "CCSD(T)": "On restricted Hartree–Fock orbitals, in x2c-TZVPPall, plus MP2's change on going to x2c-QZVPPall with added diffuse functions. Hf to Hg instead have cc-pwCVTZ-PP and cc-pwCVQZ-PP, with core potentials. The valence is correlated, with any shells just under it, and the rest is frozen. It isn't extrapolated to a complete basis.", "thermal_terms": "An ideal gas at 1 bar, of rigid rotors with PBE0-D3(BJ)'s unscaled harmonic vibrations. The entropy of modes under about 100 cm⁻¹ is damped by Grimme's formula. Only one conformer counts, so entropies and free energies of floppy molecules are rough. All the methods share these terms, and the spin–orbit shift.", "charges_and_bond_orders": "Intrinsic charges and spin populations come from the DFT code's own form of intrinsic atomic orbitals, and bond orders are Wiberg–Mayer indices in similar orbitals.", "spin_orbit_coupling": "Only degenerate radicals' first-order lowering is counted, from their PBE0 orbitals, or for a free atom from the DFT code's built-in PBE atom."}, "check_against_measurements": "This reaction counts as unchecked, as the check had too few cases like it. On 36 measured main-group bond enthalpies (nearly all to H, halogens or alkyls, and none of them to Ga or In), ωB97M-V is off by a mean of 10 kJ/mol (3.1%), and passes the marks that were set beforehand.", "check_of_the_search": "Of 139 random reactions that were searched again, with 2.5 times the effort and other random starts, 0 of 263 species and 2 of 32 saddles came out over 4 kJ/mol lower. The largest fall in a barrier was 41 kJ/mol (13%). The reaction enthalpies moved by a mean of 0.1 kJ/mol (0.04%). That leaves out 1 whose repeat hadn't ended.", "products_less_reactants": {"enthalpy_at_298_K_kJ_per_mol": {"ωB97M-V": 416.4, "PBE0-D3(BJ)": 385.3, "r²SCAN-D4": 369.1, "ωB97M(2)": 415.4, "CCSD(T)": 411.8}, "agreement": "The 5 values agree on its sign. They span 47 kJ/mol, or 11% of ωB97M-V's.", "its_parts_kJ_per_mol": {"ωB97M-V electronic energy": 430.1, "spin–orbit shift": 0.0, "PBE0-D3(BJ) zero-point energy": -16.1, "heating to 298 K": 2.5}, "PBE0-D3(BJ)_entropy_at_298_K_J_per_mol_K": 208, "ωB97M-V_Gibbs_energy_at_1_bar_kJ_per_mol": {"298 K": 355, "500 K": 312, "700 K": 270}, "D3(BJ)_dispersion's_part_of_PBE0's_value_kJ_per_mol": 22.2}, "the_broken_bond_in_PBE0-D3(BJ)": {"ligand": "NMe2", "distances_Å": {"Si–N": 1.723}, "bond_order": 0.82, "relaxed_force_constant_N_per_m": 407, "ligand's_intrinsic_charge_e": -0.37, "ligand's_Bader_charge_e": -0.79, "electronic_energy_to_part_the_unrelaxed_fragments_kJ_per_mol": 404, "their_relaxation_afterwards_kJ_per_mol": {"the rest": -5, "the ligand": -1}}, "ceilings_on_the_rate": {"method": "A rough ceiling, as no path was searched: the equilibrium constant, times the rate at which the two products would rejoin if every collision of hard spheres 5 Å across did so, and at most kT/h. A barrier to rejoining, a change of spin or the need to line up makes the real rate lower, perhaps by powers of ten. It's the forward rate alone, in the high-pressure limit, so a small molecule at a reactor's pressure can be far slower, and a surface far faster. The rates aren't checked against measurements, and an error of 10 kJ/mol changes one 8-fold at 300 °C. The methods share their entropies, whose error can be tenfold too, and isn't in the spread.", "200 °C": {"log10_of_the_rate_per_s": {"ωB97M-V": -25.2, "PBE0-D3(BJ)": -21.8, "r²SCAN-D4": -20.0, "ωB97M(2)": -25.1, "CCSD(T)": -24.7}, "spread_across_methods_in_powers_of_ten": 5.2, "in_ωB97M-V": {"set_by": "the products' parting", "ΔH_kJ_per_mol": 415, "log10_of_the_prefactor_of_exp(−ΔH/RT)_per_s": 20.6}}, "300 °C": {"log10_of_the_rate_per_s": {"ωB97M-V": -17.2, "PBE0-D3(BJ)": -14.4, "r²SCAN-D4": -12.9, "ωB97M(2)": -17.1, "CCSD(T)": -16.8}, "spread_across_methods_in_powers_of_ten": 4.3, "in_ωB97M-V": {"set_by": "the products' parting", "ΔH_kJ_per_mol": 414, "log10_of_the_prefactor_of_exp(−ΔH/RT)_per_s": 20.6}}, "400 °C": {"log10_of_the_rate_per_s": {"ωB97M-V": -11.6, "PBE0-D3(BJ)": -9.2, "r²SCAN-D4": -7.9, "ωB97M(2)": -11.5, "CCSD(T)": -11.3}, "spread_across_methods_in_powers_of_ten": 3.7, "in_ωB97M-V": {"set_by": "the products' parting", "ΔH_kJ_per_mol": 414, "log10_of_the_prefactor_of_exp(−ΔH/RT)_per_s": 20.5}}}, "species": [{"species": "SiMe(NMe2)3", "name": "tris(dimethylamino)(methyl)silane", "formula": "C7H21N3Si", "spin": "singlet", "starts_relaxed": {"by the learned potential": 32, "by DFT, until clearly higher": 2}, "in_PBE0-D3(BJ)": {"bonds_to_the_centre": [{"ligand": "Me", "count": 1, "distances_Å": {"Si–C": 1.869}, "bond_order": 0.84, "relaxed_force_constant_N_per_m": 281, "ligand's_intrinsic_charge_e": -0.31}, {"ligand": "NMe2", "count": 3, "distances_Å": {"Si–N": 1.723}, "bond_order": 0.82, "relaxed_force_constant_N_per_m": 407, "ligand's_intrinsic_charge_e": -0.37}], "angles_degrees": {"C–Si–N": [109], "N–Si–N": [110]}, "centre's_charge_e": {"intrinsic": 1.43, "Bader": 3.09}, "dipole_moment_D": 0.22, "highest_filled_level_eV": -5.94, "orbital_gap_eV": 5.69, "zero_point_energy_kJ_per_mol": 749.2, "entropy_at_298_K_J_per_mol_K": 527, "strongest_harmonic_infrared_bands_[cm⁻¹,km/mol]": [[1021, 374], [1245, 217], [1329, 227], [2968, 517], [3012, 340]], "atoms_Å": "Si 0.000 0.000 0.000; C -1.646 -0.765 -0.445; H -1.889 -1.595 0.221; H -1.639 -1.151 -1.466; H -2.454 -0.035 -0.373; C 1.135 -2.482 0.464; N 1.240 -1.187 -0.154; C 2.567 -0.882 -0.616; H 1.418 -3.280 -0.235; H 1.787 -2.576 1.346; H 0.113 -2.674 0.792; H 2.907 -1.620 -1.354; H 3.305 -0.880 0.202; H 2.588 0.100 -1.088; C 0.233 1.178 -2.494; N 0.323 1.316 -1.065; C 0.996 2.517 -0.650; H -0.315 2.018 -2.941; H 1.224 1.145 -2.972; H -0.290 0.260 -2.764; H 2.033 2.564 -1.017; H 0.480 3.409 -1.027; H 1.024 2.579 0.438; C -1.119 1.420 2.097; N -0.058 0.571 1.625; C 1.069 0.518 2.518; H -0.792 2.462 2.226; H -1.501 1.077 3.067; H -1.954 1.424 1.395; H 1.527 1.507 2.671; H 0.772 0.143 3.506; H 1.835 -0.148 2.122"}}, {"species": "SiMe(NMe2)2", "name": "bis(dimethylamido)(methyl)silicon", "formula": "C5H15N2Si", "spin": "doublet", "⟨S²⟩_in_ωB97M-V": 0.752, "starts_relaxed": {"by the learned potential": 32, "by DFT, until clearly higher": 2}, "in_PBE0-D3(BJ)": {"bonds_to_the_centre": [{"ligand": "Me", "count": 1, "distances_Å": {"Si–C": 1.885}, "bond_order": 0.88, "relaxed_force_constant_N_per_m": 253, "ligand's_intrinsic_charge_e": -0.3}, {"ligand": "NMe2", "count": 2, "distances_Å": {"Si–N": 1.725}, "bond_order": 0.9, "relaxed_force_constant_N_per_m": 409, "ligand's_intrinsic_charge_e": -0.35}], "angles_degrees": {"C–Si–N": [108, 114], "N–Si–N": [107]}, "centre's_charge_e": {"intrinsic": 0.96, "Bader": 2.24}, "centre's_intrinsic_spin_population": 0.73, "dipole_moment_D": 0.99, "highest_filled_level_eV": -4.64, "orbital_gap_eV": 3.37, "zero_point_energy_kJ_per_mol": 530.3, "entropy_at_298_K_J_per_mol_K": 455, "strongest_harmonic_infrared_bands_[cm⁻¹,km/mol]": [[1017, 221], [1322, 110], [2982, 304], [2990, 123], [3013, 103]], "atoms_Å": "Si 0.000 0.000 0.000; C -0.547 1.069 -1.453; H -1.636 1.033 -1.518; H -0.248 2.112 -1.310; H -0.146 0.715 -2.404; C -1.970 -0.279 1.931; N -0.768 0.384 1.495; C -0.369 1.476 2.349; H -2.211 -1.104 1.257; H -2.830 0.404 1.954; H -1.853 -0.695 2.941; H -0.181 1.132 3.375; H 0.546 1.934 1.974; H -1.144 2.253 2.401; C 2.368 -0.322 1.374; N 1.693 0.254 0.237; C 2.601 0.669 -0.801; H 3.032 0.413 1.846; H 1.642 -0.650 2.119; H 2.981 -1.188 1.090; H 3.303 1.421 -0.420; H 2.061 1.113 -1.637; H 3.197 -0.169 -1.188"}}, {"species": "NMe2", "name": "dimethylaminyl radical", "formula": "C2H6N", "smiles": "C[N]C", "spin": "doublet", "⟨S²⟩_in_ωB97M-V": 0.754}], "run_times": ["search over shapes, conformers and spins, with the learned potential OrbMol-v2, 3 runs (9 to 32 atoms): 11 to 95 s each on 4 vCPUs (AMD EPYC).", "PBE0-D3(BJ) relaxations and vibrations, in the DFT code (32 atoms): 95 s on 16 vCPUs (AMD EPYC).", "single points in four functionals, with PBE0's charges and bond orders, in the DFT code (32 atoms): 83 s on 16 vCPUs (AMD EPYC).", "PBE0-D3(BJ) relaxations and vibrations, in the DFT code (23 atoms): 121 s on 8 vCPUs (AMD EPYC).", "single points in four functionals, with PBE0's charges and bond orders, in the DFT code (23 atoms): 85 s on 8 vCPUs (AMD EPYC).", "PBE0-D3(BJ) relaxations and vibrations, in the DFT code (9 atoms): 16 s on 4 vCPUs (AMD EPYC).", "single points in four functionals, with PBE0's charges and bond orders, in the DFT code (9 atoms): 31 s on 4 vCPUs (AMD EPYC).", "CCSD(T) in a triple-zeta basis, and MP2 in a quadruple-zeta one, in the DFT code (32 atoms): 44 s on one H200.", "CCSD(T) in a triple-zeta basis, and MP2 in a quadruple-zeta one, in the DFT code (23 atoms): 40 s on one H100.", "CCSD(T) in a triple-zeta basis, and MP2 in a quadruple-zeta one, in the DFT code (9 atoms): 28 s on 8 vCPUs (AMD EPYC).", "PBE0-D3(BJ) single points of the two unrelaxed fragments, in the DFT code (23 atoms): 7 s on 8 vCPUs (AMD EPYC)."]}